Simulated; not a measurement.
{"formula": "YGa3", "space_group": "R-3m", "property": "orbital make-up of the electronic states", "method": {"name": "r²SCAN, with Löwdin's projections of the states", "program": "our DFT code", "known_error": "In our tests on 61 crystals, our DFT code and VASP agreed within 0.05 eV on a centre and 1 point on a share nine times in ten, but another choice of orbitals often changes a share by 10 to 60% of itself, and typically moves a centre by 0.1 eV, or by 0.3 for an early metal's d and 0.7 for a metal's p."}, "notes": ["Our DFT code projects the states on free atoms' orbitals, made orthogonal by Löwdin's method, and our own script averages over energy, so counts and shares are approximate.", "A shell's centre is the mean energy of the middle 80% of its filled states, over all its element's atoms, and its marks are the means around their 10% and 90% points. Its count includes its share of the bonds, so a formally empty shell has one too.", "Energies are from the Fermi level, and states are counted down to −17 eV. A shell may have gaps between its marks, so its centre is a mean and needn't be a level. Weight in a distant band can pull a mark far out, and the centre too.", "Densities of states are of both spins, and are converged to about 5%, except beside narrow peaks and in dips. Those at the Fermi level are averaged over about 0.1 eV, so beside a steep edge they take in its tail.", "The rest of the states lies in shells that aren't named, such as most elements' outer s, or in no orbital, as between the atoms. Most metals' empty p shells aren't projected on, so their neighbours' counts and shares take in part of that weight.", "The d shell of Y is wide enough to take in part of the neighbours' states, so its weight in the filled states and at the Fermi level can be too high."], "caution": "The crystal's structure or ground state is in some doubt; see the notes after the results.", "structure": {"cell": {"a": 6.216, "c": 27.429}, "sites": [["Y", "6c", 0, 0, 0.1319], ["Y", "6c", 0, 0, 0.2877], ["Ga", "18h", 0.1399, 0.8601, 0.4565], ["Ga", "18h", 0.1601, 0.8399, 0.0415]], "relaxed_in": "r²SCAN", "starting_structure": "a guess, made by putting other elements into another crystal's structure, and relaxing or resizing it with learned potentials"}, "values": {"filled_shells": {"Y 4d": {"electrons_per_atom": 2.3, "centre_eV": -2.57, "lower_mark_eV": -6.7, "upper_mark_eV": -0.6}, "Ga 4s": {"electrons_per_atom": 1.1, "centre_eV": -6.22, "lower_mark_eV": -10.0, "upper_mark_eV": -2.3}, "Ga 4p": {"electrons_per_atom": 2.0, "centre_eV": -3.42, "lower_mark_eV": -8.3, "upper_mark_eV": -0.9}}, "states_at_the_fermi_level_per_eV_per_atom": 0.27, "mean_states_per_eV_per_atom_in_ranges_from_the_fermi_level": {"−1.5 to 0 eV": 0.42, "−0.3 to 0 eV": 0.26, "0 to 0.3 eV": 0.37, "0 to 1.5 eV": 0.34}, "shares_at_the_fermi_level_percent": {"Ga 4p": 49, "Y 4d": 31, "Ga 4s": 17, "the rest": 3}, "states_at_the_fermi_level_per_eV_per_atom_of_its_element": {"Y 4d": 0.33, "Ga 4s": 0.062, "Ga 4p": 0.17}}, "ground_state": {"method": "r²SCAN", "program": "our DFT code", "energy_above_hull_meV_per_atom": 22, "magnetic_order": "none"}, "notes_on_the_results": {"notes": ["Within 1.5 eV of the Fermi level the density of states, per eV and atom and averaged over about 0.1 eV, is highest (0.63) at −1.30 eV. It stays above half of that from −2.98 to −0.53 eV, which reaches beyond those 1.5 eV. Within 1.5 eV of the Fermi level it is lowest (0.23) at +0.65 eV.", "The remaining notes are on the crystal's structure and ground state.", "Another structure of this formula, one from the Materials Project in space group P6_3/mmc, lies 14 meV per atom below the crystal."]}, "run_times": {"this_property": ["Our DFT code, r²SCAN single point with density of states (16 atoms, 7×7×7 k-mesh, 13×13×13 k-mesh for the density of states): 57 s on 16 vCPUs (AMD EPYC)."]}}